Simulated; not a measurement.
{"material": "amorphous Hf₆₂Zr₁₆Al₁₁La₁₁ oxide", "family": "amorphous high-κ oxides", "design": {"base": "Hf", "second": "Al", "second_percent": 11, "third": "La", "third_percent": 11, "fourth": "Zr", "fourth_percent": 16, "nitrogen": 0}, "nominal_atomic_percent": {"Al": 3.81, "Hf": 21.45, "La": 3.81, "O": 65.4, "Zr": 5.54}, "method": "One cell of this glass, which learned potentials quenched from the melt and DFT then relaxed. One cell's values scatter about the glass's. Springs kept the hot anions from pairing. So fast a quench leaves more disorder than a real glass has, and the composition may really crystallise or unmix. VASP then calculated the cells in r²SCAN+rVV10 at one k-point, without spin. A cell counts as relaxed if no force is over 0.15 eV/Å. A learned potential proposes how the ions follow a strain or a field, and directions in which it slides are pinned. That can leave one cell's modulus a fifth too high. The moduli are Voigt's averages, an upper bound. Neighbours are counted within 1.32 times the cation's usual distance to its three nearest anions, and their means are over the cations. The mean bond length averages each kind of bond's median. The formation energy is from the elements' crystals and molecules, whose runs had their own cutoff and k-meshes, with no correction. The electrons' responses are plain r²SCAN's. The spectrum is of independent electrons on a finer mesh, with the empty bands raised by HSE06's shift. Tauc's line is fitted where α is 30,000 to 200,000 per cm, and no gap is given where it ends well below the cells' lowest transitions. The index is at 633 nm, from ε∞ in a finite field, with that spectrum's dispersion.", "check_against_measurements": {"summary": "Against measurements on dense films and bulk glasses of oxides and oxynitrides, this method's mean error, and its root-mean-square error in a change, were: density 1% low and 5% (45 cases); Young's modulus 18% low and 21% (29 cases); index 1% high and 3% (34 cases); dielectric constant κ 3% low and 37% (76 cases); Tauc gap 13% low and 23% (31 cases, and 1 with no value). Over amorphous materials of all sorts, they were 1% high and 2% for 50 bond lengths, and 1% high and 13% for 53 coordination numbers. No formation energy or thermal conductivity was compared.", "properties": {"density": {"bar": "met", "least_change_taken_as_resolved": "12%"}, "Young's modulus": {"bar": "missed, with an error in a change of 21% (23% among films), against a bar of 11% and 64% for predicting no change", "least_change_taken_as_resolved": "26%"}, "refractive index": {"bar": "missed, with an error in a change of 4.1% among films, against a bar of 3.5% and 19% for predicting no change", "least_change_taken_as_resolved": "7%"}, "dielectric constant κ": {"bar": "missed, with an error in a change of 37% (45% among films), against a bar of 15% and 90% for predicting no change", "least_change_taken_as_resolved": "57%"}, "Tauc gap": {"bar": "missed, with an error in a change of 23%, against a bar of 9% and 39% for predicting no change", "least_change_taken_as_resolved": "26%"}, "mean bond length": {"bar": "missed, with an error in a change of 2.7% among films, against a bar of 2% and 22% for predicting no change", "least_change_taken_as_resolved": "4%"}, "mean coordination number": {"bar": "missed, with an error in a change of 13% (15% among films), against a bar of 10% and 69% for predicting no change", "least_change_taken_as_resolved": "17%"}}}, "atoms_in_the_cell": {"Al": 4, "Hf": 21, "La": 4, "O": 66, "Zr": 6}, "density_g_per_cm3": 7.69, "youngs_modulus_gpa": 125.724, "mean_coordination": 6.2, "mean_bond_length_angstrom": 2.139, "formation_energy_ev_per_atom": -3.687, "bulk_modulus_gpa": 107.402, "shear_modulus_gpa": 48.174, "failures": [], "structure_from_the_learned_potential": {"cubic_cell_side_angstrom": 10.948, "positions_angstrom": {"Al": [[5.712, 0.155, 1.801], [8.421, 10.132, 0.562], [9.554, 4.564, 10.901], [5.234, 7.658, 0.984]], "Hf": [[10.866, 1.341, 0.207], [6.036, 7.3, 8.976], [1.51, 0.889, 3.925], [7.623, 6.182, 2.655], [2.794, 8.141, 9.333], [9.236, 3.765, 5.333], [5.242, 10.519, 9.942], [5.631, 4.045, 6.967], [8.899, 0.364, 4.866], [10.431, 8.848, 3.326], [6.376, 0.973, 7.097], [7.698, 6.509, 6.283], [2.515, 7.106, 2.03], [7.843, 1.959, 9.681], [0.809, 9.5, 6.525], [1.573, 3.656, 5.816], [2.652, 1.168, 8.709], [8.518, 9.268, 7.978], [7.975, 2.856, 2.132], [1.999, 3.384, 1.209], [10.628, 5.513, 2.817]], "La": [[3.634, 6.889, 6.005], [10.499, 7.875, 10.786], [5.223, 4.32, 0.191], [4.616, 2.748, 3.779]], "O": [[4.156, 6.236, 1.254], [5.478, 2.299, 5.935], [6.587, 4.402, 2.266], [10.461, 8.222, 7.968], [9.844, 10.536, 6.665], [4.274, 0.196, 0.756], [9.526, 5.766, 6.243], [8.857, 4.446, 3.29], [6.914, 2.796, 8.108], [8.067, 3.563, 0.062], [4.675, 4.147, 8.761], [6.37, 9.297, 8.561], [3.079, 10.252, 9.672], [2.198, 10.363, 5.279], [0.232, 8.293, 5.134], [3.877, 4.469, 5.904], [1.19, 1.48, 1.884], [6.125, 1.411, 10.359], [1.437, 6.592, 9.26], [1.61, 5.495, 6.926], [4.74, 8.445, 10.329], [0.521, 10.454, 0.023], [1.977, 8.28, 0.276], [8.767, 1.958, 6.28], [0.444, 7.334, 2.194], [1.101, 0.312, 7.901], [0.16, 4.473, 4.514], [1.6, 9.735, 2.717], [9.315, 6.974, 3.531], [10.655, 10.84, 3.968], [5.889, 6.143, 7.173], [3.978, 6.681, 8.616], [2.336, 2.848, 4.119], [5.589, 10.177, 3.276], [10.006, 2.004, 9.388], [6.989, 10.855, 5.559], [9.283, 5.871, 1.131], [9.497, 9.131, 1.489], [7.841, 8.498, 6.121], [2.332, 8.529, 7.418], [10.021, 5.377, 9.447], [6.772, 6.726, 4.469], [10.686, 3.509, 0.883], [6.667, 10.124, 0.635], [2.295, 2.957, 7.751], [10.631, 3.621, 6.971], [1.869, 1.854, 10.408], [8.895, 9.406, 9.961], [7.366, 4.414, 5.827], [8.835, 0.986, 0.679], [3.889, 8.752, 1.881], [4.852, 8.759, 5.302], [7.975, 7.195, 8.307], [4.661, 0.667, 8.189], [0.653, 1.768, 5.631], [3.871, 3.162, 1.653], [6.542, 7.78, 2.194], [2.879, 7.471, 3.936], [6.324, 6.477, 10.737], [6.397, 1.697, 2.327], [7.944, 0.384, 8.359], [1.645, 5.129, 2.171], [2.646, 4.403, 10.557], [8.845, 2.063, 3.77], [8.483, 9.666, 3.756], [3.468, 0.621, 3.344]], "Zr": [[2.388, 10.293, 0.936], [2.767, 4.865, 8.68], [6.717, 8.874, 4.348], [10.773, 6.177, 7.794], [10.452, 1.617, 7.412], [3.63, 9.566, 3.864]]}}, "structure_relaxed_by_dft": {"cubic_cell_side_angstrom": 10.911, "positions_angstrom": {"Al": [[5.682, 0.159, 1.801], [8.383, 10.088, 0.561], [9.51, 4.547, 10.858], [5.223, 7.648, 0.994]], "Hf": [[10.818, 1.332, 0.201], [6.027, 7.264, 8.961], [1.512, 0.887, 3.915], [7.585, 6.159, 2.628], [2.791, 8.119, 9.315], [9.209, 3.751, 5.304], [5.229, 10.489, 9.904], [5.605, 4.022, 6.944], [8.878, 0.364, 4.86], [10.395, 8.81, 3.318], [6.356, 0.967, 7.061], [7.664, 6.474, 6.256], [2.501, 7.098, 2.024], [7.814, 1.958, 9.639], [0.801, 9.471, 6.504], [1.592, 3.658, 5.774], [2.654, 1.161, 8.685], [8.488, 9.237, 7.936], [7.968, 2.839, 2.12], [1.99, 3.357, 1.236], [10.589, 5.491, 2.801]], "La": [[3.628, 6.878, 6.002], [10.462, 7.839, 10.741], [5.214, 4.291, 0.184], [4.621, 2.767, 3.756]], "O": [[4.147, 6.22, 1.251], [5.438, 2.277, 5.907], [6.553, 4.369, 2.276], [10.427, 8.209, 7.937], [9.809, 10.511, 6.652], [4.257, 0.201, 0.746], [9.494, 5.747, 6.19], [8.817, 4.436, 3.282], [6.882, 2.798, 8.076], [8.018, 3.564, 0.056], [4.639, 4.121, 8.729], [6.327, 9.251, 8.503], [3.075, 10.219, 9.638], [2.208, 10.338, 5.266], [0.232, 8.245, 5.123], [3.845, 4.438, 5.867], [1.182, 1.432, 1.87], [6.089, 1.435, 10.33], [1.428, 6.572, 9.222], [1.607, 5.486, 6.89], [4.737, 8.417, 10.302], [0.512, 10.412, 10.901], [1.966, 8.254, 0.278], [8.738, 1.956, 6.273], [0.44, 7.307, 2.182], [1.105, 0.305, 7.869], [0.168, 4.457, 4.49], [1.59, 9.671, 2.716], [9.271, 6.951, 3.513], [10.638, 10.793, 3.987], [5.858, 6.108, 7.16], [3.971, 6.647, 8.621], [2.318, 2.857, 4.04], [5.573, 10.15, 3.275], [9.97, 2.026, 9.361], [6.979, 10.802, 5.543], [9.248, 5.856, 1.116], [9.476, 9.111, 1.485], [7.845, 8.461, 6.089], [2.325, 8.498, 7.4], [9.988, 5.352, 9.408], [6.736, 6.687, 4.447], [10.616, 3.485, 0.914], [6.633, 10.091, 0.629], [2.262, 2.939, 7.727], [10.604, 3.633, 6.948], [1.859, 1.843, 10.381], [8.834, 9.354, 9.927], [7.335, 4.383, 5.805], [8.791, 0.979, 0.668], [3.883, 8.732, 1.869], [4.845, 8.735, 5.304], [7.954, 7.15, 8.27], [4.649, 0.68, 8.161], [0.67, 1.779, 5.611], [3.869, 3.126, 1.626], [6.529, 7.789, 2.202], [2.879, 7.449, 3.933], [6.33, 6.464, 10.742], [6.395, 1.681, 2.336], [7.9, 0.374, 8.345], [1.642, 5.121, 2.161], [2.597, 4.375, 10.536], [8.855, 2.061, 3.76], [8.461, 9.645, 3.732], [3.454, 0.617, 3.298]], "Zr": [[2.366, 10.292, 0.948], [2.733, 4.853, 8.667], [6.705, 8.838, 4.329], [10.73, 6.149, 7.745], [10.447, 1.636, 7.393], [3.629, 9.533, 3.862]]}}, "run_times": ["melt and quench on the learned potential PET-MAD-S 1.6 (with VASP's single points, to correct its pressure), 6 runs (96 to 104 atoms): 5,576 to 10,430 s each on 4 vCPUs (AMD EPYC, Intel Xeon).", "r²SCAN+rVV10 relaxation in VASP, 6 runs (96 to 104 atoms): 263 to 2,512 s each on 16 vCPUs (AMD EPYC, Intel Xeon).", "r²SCAN response to a field in VASP, 4 runs (96 to 104 atoms): 1,051 to 4,422 s each on 16 vCPUs (AMD EPYC, Intel Xeon).", "r²SCAN+rVV10 force constants in VASP, 4 runs (96 to 104 atoms): 767 to 1,881 s each on 16 vCPUs (AMD EPYC).", "r²SCAN+rVV10 elastic constants in VASP, 6 runs (96 to 104 atoms): 904 to 2,522 s each on 16 vCPUs (AMD EPYC, Intel Xeon).", "HSE06 levels in VASP, 4 runs (96 to 104 atoms): 255 to 410 s each on 16 vCPUs (AMD EPYC, Intel Xeon).", "r²SCAN optical spectrum in VASP, 4 runs (96 to 104 atoms): 754 to 1,362 s each on 16 vCPUs (AMD EPYC)."]}